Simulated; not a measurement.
{"formula": "CrRh4CuAl2", "space_group": "P4/mmm", "property": "magnetic moments under pressure", "method": {"name": "r²SCAN, from cells of slightly less and more volume with the shape and atoms relaxed, at 0 K", "program": "dft", "known_error": "In our tests of r²SCAN on three strongly magnetic metals, the net moment's fall with pressure was within 12% of the measured one in two of them, but three times too small in YFe₂, and in 29 crystals whose d ln m/d ln V was 1 or more, another meta-GGA found no magnetic order in half, and typically differed by a factor of two in the rest."}, "notes": ["The remaining notes are on the crystal's structure and ground state.", "r²SCAN puts the magnetic metals Cr, Fe and Co too low in energy beside many of their compounds, so one that has been made can seem unstable, most of all where that element is among its competing phases.", "r²SCAN can give a metal moments that are too large, or that the real one lacks, and can choose the wrong order."], "values": {"log_moment_slope_with_log_volume": 1.05, "hydrostatic_bulk_modulus_GPa": 212}, "structure": {"cell": {"a": 4.194, "c": 5.99}, "sites": [["Cr", "1a", 0, 0, 0], ["Rh", "4i", 0, 0.5, 0.2491], ["Cu", "1d", 0.5, 0.5, 0.5], ["Al", "1b", 0, 0, 0.5], ["Al", "1c", 0.5, 0.5, 0]], "relaxed_in": "r²SCAN", "starting_structure": "a calculated one from the Open Quantum Materials Database"}, "ground_state": {"method": "r²SCAN", "program": "dft", "energy_above_hull_meV_per_atom": 13, "magnetic_order": "antiferromagnetic"}, "notes_on_the_results": {"notes": ["With 2% less and more volume (steps of 0.02 in ln V), and the shape and atoms relaxed, in the same magnetic order, the pressure changes by +4.44 and −4.03 GPa, which is a bulk modulus of 212 GPa. Each 1% of volume changes a by 0.33% and c by 0.33%.", "The integral of the spin density's size, which is 0.40 μB per atom, changes by −2.07% when squeezed and by +2.13% when stretched, so d ln m/d ln V is 1.05."]}, "run_times": {"this_property": ["r²SCAN relaxation in a fixed cell, 8 runs (16 atoms, 420 k-points, spin-polarised): from 24 s (2 steps) to 51 s (1 step) on 16 vCPUs, summing to 4.7 min."]}}